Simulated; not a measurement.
{"formula": "Ag2PdO2", "space_group": "Immm", "property": "the band gap in LAK, TASK, mTASK or HLE17, semilocal stand-ins for a hybrid", "method": {"name": "a meta-GGA made for gaps, starting from the crystal as relaxed in r²SCAN", "program": "VASP 6.6.1", "settings": {"functional": "LAK"}, "run_in": "LAK", "in_general": "Each meta-GGA is self-consistent on the ground state's structure and magnetic order, without spin–orbit coupling. In our tests against measured gaps, mean errors for s–p semiconductors and wide-gap insulators were: TASK +0.1 and −0.5 eV, mTASK +0.4 and +0.5, LAK −0.2 and −2.4, HLE17 −0.3 and −1.7, and r²SCAN −0.6 and −2.5. All were low for oxides with empty d shells, and TASK averaged −0.7 in oxides and fluorides. VASP gives the levels, and our own scripts find the band edges. Any check in GPAW calls Libxc through a wrapper of our own for LAK and HLE17, and makes some of its PAW files afresh."}, "structure": {"cell": {"a": 3.01, "b": 4.554, "c": 9.938}, "sites": [["Ag", "4i", 0, 0, 0.3576], ["Pd", "2a", 0, 0, 0], ["O", "4j", 0.5, 0, 0.1392]], "relaxed_in": "r²SCAN", "starting_structure": "a measured one from the Crystallography Open Database"}, "values": {"band_gap_in_LAK_in_eV": 0.46, "excess_of_the_least_direct_gap_over_the_band_gap_in_LAK_in_eV": 0.9}, "notes_on_the_results": {"notes": ["Band gap in LAK, by VASP, on the structure that r²SCAN gave: 0.46 eV, indirect, from the zone-boundary point k = (0.5, 0.5, 0.5) to Γ. The least direct gap is 1.36 eV, at Γ. Here k is in the reciprocal axes of the conventional cell.", "Band gap in r²SCAN itself, by our DFT code in the ground state: 0.26 eV, indirect, from the zone-boundary point k = (0.5, 0.5, 0.5) to Γ."]}, "run_times": {"this_calculation": ["VASP, LAK ground state and band-edge search (5 atoms, 320 k-points): 97 s on 16 vCPUs (AMD EPYC)."]}}